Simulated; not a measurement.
{"title": "First ligand exchange, on amorphous SiO₂ with 4.1 OH per nm²: SiHCl₃ binds at O–H and loses H as H₂", "sort": "first ligand exchange", "process": "Steps of this sort occur in a precursor's half-cycle of atomic layer deposition. These molecules and this surface are one of many combinations that were calculated for comparison, and need not be a working process.", "equation": "O–H* + SiHCl₃ → O–SiCl₃* + H₂", "notation": "A star marks what is bound to the surface.", "surface": "amorphous SiO₂ with 4.1 OH per nm²", "molecules": ["SiHCl₃, trichlorosilane (TCS)", "H₂, hydrogen"], "series": [{"series": "on several surfaces: SiHCl₃ binds at X–H and loses H as H₂", "what_changes": "the surface", "here": "amorphous SiO₂ with 4.1 OH per nm²"}, {"series": "on amorphous SiO₂ with 4.1 OH per nm²: SiCl₃L binds at O–H and loses L as HL", "what_changes": "the ligand L", "here": "H"}, {"series": "on amorphous SiO₂ with 4.1 OH per nm²: a precursor of Si binds at O–H and loses H as H₂", "what_changes": "the rest of the precursor", "here": "SiHCl₃"}, {"series": "on amorphous SiO₂ with 4.1 OH per nm²: SiHCl₃ binds at O–H and loses L as HL", "what_changes": "which ligand L reacts", "here": "H"}], "method": {"slab": "The slab was cut from a glass that the learned potential PET-MAD-S 1.6 quenched from the melt, and that r²SCAN+rVV10 relaxed to zero stress. Its lower part is held, and the cut bonds there are capped with H or OH. That potential chose which silanols to condense, and annealed the top, and r²SCAN+rVV10 then chose among several forms. This is one patch of 1.5 nm² of one glass, whose sites differ from each other and from other patches'. It has strained small rings, and hollows about 5 Å deep. For this record DFT relaxed all but the 34 held atoms of the slab's 101 (Si₂₉H₁₂O₆₀), in a periodic cell of 12.05 by 12.04 Å at 91° (1.45 nm²) that is 27.5 Å high. Any DFT that went into making the slab beforehand, as for its lattice constants, was done in our DFT code, another plane-wave PAW code.", "dft": "Plane-wave PAW DFT in VASP 6.6.1, with a cutoff of 500 eV, the Γ point alone, Gaussian smearing of 0.01 eV and a dipole correction. Each gas is one molecule in a box, at the same cutoff. The PAW datasets are VASP's Cl_h, H_GW, O_GW_new and Si, whose projectors are applied in real space on slabs. Structures were converged on r²SCAN+rVV10's own forces, to 0.03 eV/Å unless a doubt says otherwise, by our optimiser, in which a learned potential only chooses the next point. Each energy is then a single point from a fresh start, with its total moment held at a whole number. Where a closed shell on a slab had orbitals that polarise easily, or a narrow gap, a start with opposed moments was tried too, and a triplet if that won, if the gap was narrow or, in r²SCAN+rVV10, if one atom had filled and empty levels close together. A molecule with a small gap was tried at other total moments. Other methods began from r²SCAN+rVV10's moments, and on a slab kept an open shell's total. The lowest state is given, and that search can miss a lower one. The values in HSE06-D3(BJ), rev-vdW-DF2 and RPBE are such single points on r²SCAN+rVV10's structures, and not those methods' own minima or saddles. RPBE has no dispersion term, so can put a state that dispersion binds, as it does a large adsorbed molecule, far too high. Short launches in RPBE start each run, seed its spins, and print the charges of r²SCAN+rVV10's orbitals, which they then hold still. Their energies and forces, of which VASP can warn, aren't used.", "search": "Paths were searched with the potential PET-MAD (PET-MAD-S 1.6, learned from r²SCAN without spin), with D3(BJ) added. From 7 choices of reacting atoms it relaxed 214 poses with the bonds half made, tried to climb from 34 of them to saddles, and drove the bonds from 20 other starts, and found 46 paths, repeats included. The choices were of these sorts: at an OH bonded to one Si, with that group's own hydrogen; at an OH bonded to one Si, whose proton is passed on by an OH bonded to one Si. A second learned potential made 190 further searches for saddles and relaxed 200 poses of the adsorbed gas. The path that is given began as the second potential's proposal. 6 of the lowest paths were then tried in DFT. The record gives one that runs downhill from the gas if there is one, and otherwise the lowest, preferring those without side reactions. Each saddle has a negative curvature in DFT, and was followed down on both sides. A lower path, or another reaction altogether, may exist. Any barrier between the gas and the path's start wasn't searched for in DFT.", "clusters": "A value “on a cluster” is the slab's in HSE06-D3(BJ), plus the named method's less HSE06-D3(BJ)'s on H9Cl3O2Si3, which is cut from each structure around the reacting atoms, with H on its 6 cut bonds. A gas is its own cluster. Those runs are PySCF's, all-electron and scalar-relativistic (X2C), with density fitting and no counterpoise correction. The functionals are in x2c-TZVPPall with added diffuse functions, and the VV10 and rVV10 terms are evaluated on densities that were converged without them. CCSD(T) is on restricted Hartree–Fock orbitals in x2c-TZVPPall, with a frozen core, and without the empty natural orbitals that MP2 and HSE06 hardly fill. MP2 adds those orbitals and the step to x2c-QZVPPall with diffuse functions, without extrapolating. Whatever the cluster leaves out, such as most of a molecule's binding by dispersion, stays the hybrid's. As a test of the cut, the change from r²SCAN+rVV10 to HSE06-D3(BJ) in the barrier differs by 0.05 eV between cluster and slab, or 4% of that value. In six other cases, ωB97M-V's values on a cluster lay a mean 0.07 eV (6%) from its values on the whole slab in our DFT code, mostly binding more, and 0.19 eV (25%) for one adsorption.", "zero_point_terms": "They are harmonic, from the vibrations of 11 atoms at and around the reacting bonds, with all the others held. Each is for r²SCAN+rVV10's own states, and needn't suit a method whose value is between others. DFT's are from central differences of 0.03 Å, which soften the turning of an X–H, so that a free H₂'s or HF's reads up to about 200i cm⁻¹. "}, "known_errors": ["This sort of step missed our check against measurements. Against 4 measured apparent activation energies, of silanes with silica's OH and of water with Al–CH₃, with zero-point terms added, r²SCAN+rVV10 was off by 0.27 eV on average (31% of their mean size), and too low in 2. On the same structures the error was 0.26 eV (30%) in HSE06-D3(BJ), 0.28 eV (33%) in rev-vdW-DF2, 0.48 eV (56%) in RPBE. Of 5 differences over 0.3 eV between those cases, r²SCAN+rVV10 had the right sign in 3, and was off by 0.45 eV (55%) on average. One reference was measured in supercritical CO₂, and one is our slope through two measured rates. No barrier of a metal precursor, or on a nitride, was checked. As a rough test of energies, one molecule's ligand exchanges in r²SCAN+rVV10 released this share of a whole cycle's measured heat, which includes the film's condensation: 72% for Al₂O₃. These checks, and any counts of repeated searches, are from calculations in our DFT code, another code. On our DFT code's structures for 81 cases, VASP's barriers and energies differed from that code's by a mean 0.016 eV in r²SCAN+rVV10 (1.4% of their mean size), by 0.009 eV or less in HSE06-D3(BJ) and RPBE (under 1%), and by 0.031 eV in rev-vdW-DF2 (3%). In the 38 quickest of 64 cases that were repeated whole, r²SCAN+rVV10's values differed by a median 0.013 eV (1%). But three of those searches ended with another path or site, and had values up to fourfold, or 1.5 eV, apart.", "In 97 random steps of this kind, searched with one potential, a second search with twice the tries found a path more than 0.1 eV lower, or one with no barrier, in 16, where barriers averaged 0.9 eV. Three slower ones hadn't ended, and neither search can find a mechanism that wasn't among its routes.", "In our DFT code, a finer k-mesh moved barriers and reaction energies by under 0.01 eV on average (under 1%), and by 0.17 eV at most.", "Energies are electronic ones, extrapolated to no smearing, with no zero-point, thermal or entropy terms and no spin–orbit coupling. They hold for this slab and coverage, and the slab's size wasn't varied for this case."], "reacting_bonds": {"site_and_mechanism": "at an OH bonded to one Si, whose proton is passed on by an OH bonded to one Si", "bonds_to_form": ["H97–H103", "Si102–O98", "H99–O96"], "bonds_to_break": ["O96–H97", "Si102–H103", "O98–H99"]}, "outcome": "One saddle was found on the path.", "values": [{"quantity": "barrier", "definition": "The energy of the saddle less that of the adsorbed complex. The path itself starts 0.34 eV above the latter, and no barrier between those two was calculated.", "eV": {"r²SCAN+rVV10": 1.23, "CCSD(T) on a cluster": 1.49, "HSE06-D3(BJ)": 1.37, "rev-vdW-DF2": 1.25, "RPBE": 1.18, "ωB97M-V on a cluster": 1.44}, "agreement": "The slab's 3 methods with dispersion span 0.14 eV, or 11% of r²SCAN+rVV10's value.", "zero_point_term_to_add_eV": {"r²SCAN+rVV10": -0.06}}, {"quantity": "saddle's energy from the gas", "definition": "The energy of the saddle less that of the reactants apart. It's negative where the saddle lies below the gas's level.", "eV": {"r²SCAN+rVV10": 0.59, "CCSD(T) on a cluster": 0.76, "HSE06-D3(BJ)": 0.58, "rev-vdW-DF2": 0.62, "RPBE": 1.42, "ωB97M-V on a cluster": 0.68}, "agreement": "The slab's 3 methods with dispersion agree on the sign, and span 0.04 eV, or 7% of r²SCAN+rVV10's value. RPBE, without dispersion, has the same sign as r²SCAN+rVV10.", "zero_point_term_to_add_eV": {"r²SCAN+rVV10": -0.05}}, {"quantity": "reverse barrier", "definition": "The energy of the saddle less that of the path's end.", "eV": {"r²SCAN+rVV10": 1.8, "CCSD(T) on a cluster": 2.0, "HSE06-D3(BJ)": 1.71, "rev-vdW-DF2": 1.71, "RPBE": 1.9, "ωB97M-V on a cluster": 1.9}, "agreement": "The slab's 3 methods with dispersion span 0.09 eV, or 5% of r²SCAN+rVV10's value.", "zero_point_term_to_add_eV": {"r²SCAN+rVV10": 0.14}}, {"quantity": "largest rise", "definition": "Each method's own largest rise from one state to a later one, between the reactants and the products, among the states that it calculated. In r²SCAN+rVV10 it's from the adsorbed complex to the saddle.", "eV": {"r²SCAN+rVV10": 1.23, "CCSD(T) on a cluster": 1.49, "HSE06-D3(BJ)": 1.37, "rev-vdW-DF2": 1.25, "RPBE": 1.42, "ωB97M-V on a cluster": 1.44}, "agreement": "The slab's 3 methods with dispersion span 0.14 eV, or 11% of r²SCAN+rVV10's value.", "zero_point_term_to_add_eV": {"r²SCAN+rVV10": -0.06}}, {"quantity": "adsorption energy", "definition": "The energy of the adsorbed complex less that of the reactants apart. It's negative where the gas binds, before it reacts. Only places near the reacting sites were searched.", "eV": {"r²SCAN+rVV10": -0.63, "CCSD(T) on a cluster": -0.73, "HSE06-D3(BJ)": -0.78, "rev-vdW-DF2": -0.63, "RPBE": 0.24, "ωB97M-V on a cluster": -0.75}, "agreement": "The slab's 3 methods with dispersion agree on the sign, and span 0.15 eV, or 24% of r²SCAN+rVV10's value. RPBE, without dispersion, has the opposite sign to r²SCAN+rVV10.", "zero_point_term_to_add_eV": {"r²SCAN+rVV10": 0.01}}, {"quantity": "reaction energy", "definition": "The energy of the products apart less that of the reactants apart. It's negative where the step releases energy. The surface after was relaxed from this path's end, and may not be in its lowest form.", "eV": {"r²SCAN+rVV10": -1.15, "CCSD(T) on a cluster": -1.19, "HSE06-D3(BJ)": -1.07, "rev-vdW-DF2": -1.04, "RPBE": -0.51, "ωB97M-V on a cluster": -1.16}, "agreement": "The slab's 3 methods with dispersion agree on the sign, and span 0.11 eV, or 10% of r²SCAN+rVV10's value. RPBE, without dispersion, has the same sign as r²SCAN+rVV10.", "zero_point_term_to_add_eV": {"r²SCAN+rVV10": -0.22}}, {"quantity": "reaction energy to the lowest product found", "definition": "The same equation's energy, to the lowest product of a separate search over sites and conformers, which a learned potential proposed and DFT relaxed. No path to that product was calculated. This case's series take this value. Its route or site, before it relaxed: at an OH bonded to one Si, with that group's own hydrogen. In it O92 is bonded to Si102 and Si71; Si102 is bonded to O92, Cl104, Cl105 and Cl106.", "eV": {"r²SCAN+rVV10": -1.4, "HSE06-D3(BJ)": -1.39, "rev-vdW-DF2": -1.31, "RPBE": -0.61}, "agreement": "The slab's 3 methods with dispersion agree on the sign, and span 0.09 eV, or 6% of r²SCAN+rVV10's value. RPBE, without dispersion, has the same sign as r²SCAN+rVV10."}, {"quantity": "reaction energy before anything leaves", "definition": "The energy of the path's end less that of the reactants apart.", "eV": {"r²SCAN+rVV10": -1.2, "CCSD(T) on a cluster": -1.25, "HSE06-D3(BJ)": -1.13, "rev-vdW-DF2": -1.09, "RPBE": -0.48, "ωB97M-V on a cluster": -1.22}, "agreement": "The slab's 3 methods with dispersion agree on the sign, and span 0.11 eV, or 9% of r²SCAN+rVV10's value. RPBE, without dispersion, has the same sign as r²SCAN+rVV10.", "zero_point_term_to_add_eV": {"r²SCAN+rVV10": -0.19}}, {"quantity": "desorption energy of what leaves", "definition": "The energy of the products apart less that of the path's end. It includes the surface's relaxation afterwards, and no barrier to it was searched for.", "eV": {"r²SCAN+rVV10": 0.05, "CCSD(T) on a cluster": 0.05, "HSE06-D3(BJ)": 0.06, "rev-vdW-DF2": 0.05, "RPBE": -0.03, "ωB97M-V on a cluster": 0.05}, "agreement": "The slab's 3 methods with dispersion agree on the sign, and span 0.01 eV.", "zero_point_term_to_add_eV": {"r²SCAN+rVV10": -0.03}}], "rate_constants": {"about": "log₁₀ of rates in s⁻¹ over one saddle at one site, by harmonic transition-state theory. Each takes its method's energies, and r²SCAN+rVV10's quantum vibrations of the atoms that the zero-point terms cover, with those under 50 cm⁻¹ raised to that. The spread is that of the methods with dispersion. It isn't the whole error, since tunnelling, other paths, anharmonic motion and the other atoms' entropy are left out. None is given where a barrier is too low for the theory, or from a molecule that the method binds by under 3kT. They haven't been checked against measurements, and aren't rates of growth or etching.", "tables": [{"of": "From the gas over the saddle. It's for a free site and an ideal gas at 1 Torr, and holds while adsorbed molecules mostly desorb again. None is given where they would mostly fill the site.", "rates": [{"celsius": 100, "log10_per_second": {"r²SCAN+rVV10": -7.4, "CCSD(T) on a cluster": -9.6, "HSE06-D3(BJ)": -7.3, "rev-vdW-DF2": -7.8, "RPBE": -18.6, "ωB97M-V on a cluster": -8.7}, "spread_in_decades": 2.3}, {"celsius": 200, "log10_per_second": {"r²SCAN+rVV10": -5.8, "CCSD(T) on a cluster": -7.5, "HSE06-D3(BJ)": -5.6, "rev-vdW-DF2": -6.1, "RPBE": -14.6, "ωB97M-V on a cluster": -6.7}, "spread_in_decades": 1.9}, {"celsius": 300, "log10_per_second": {"r²SCAN+rVV10": -4.6, "CCSD(T) on a cluster": -6.1, "HSE06-D3(BJ)": -4.5, "rev-vdW-DF2": -4.9, "RPBE": -11.9, "ωB97M-V on a cluster": -5.5}, "spread_in_decades": 1.6}, {"celsius": 400, "log10_per_second": {"r²SCAN+rVV10": -3.9, "CCSD(T) on a cluster": -5.1, "HSE06-D3(BJ)": -3.8, "rev-vdW-DF2": -4.1, "RPBE": -10.0, "ωB97M-V on a cluster": -4.5}, "spread_in_decades": 1.3}]}, {"of": "From the adsorbed complex over the saddle. The molecule can desorb instead, so this doesn't rank gases by how readily they react.", "rates": [{"celsius": 100, "log10_per_second": {"r²SCAN+rVV10": -4.1, "CCSD(T) on a cluster": -7.7, "HSE06-D3(BJ)": -6.0, "rev-vdW-DF2": -4.5, "RPBE": null, "ωB97M-V on a cluster": -6.9}, "spread_in_decades": 3.6}, {"celsius": 200, "log10_per_second": {"r²SCAN+rVV10": -0.8, "CCSD(T) on a cluster": -3.7, "HSE06-D3(BJ)": -2.3, "rev-vdW-DF2": -1.1, "RPBE": null, "ωB97M-V on a cluster": -3.1}, "spread_in_decades": 2.9}, {"celsius": 300, "log10_per_second": {"r²SCAN+rVV10": 1.3, "CCSD(T) on a cluster": -1.1, "HSE06-D3(BJ)": 0.1, "rev-vdW-DF2": 1.1, "RPBE": null, "ωB97M-V on a cluster": -0.6}, "spread_in_decades": 2.4}, {"celsius": 400, "log10_per_second": {"r²SCAN+rVV10": 2.8, "CCSD(T) on a cluster": 0.8, "HSE06-D3(BJ)": 1.7, "rev-vdW-DF2": 2.6, "RPBE": null, "ωB97M-V on a cluster": 1.2}, "spread_in_decades": 2.0}]}]}, "notes": ["HSE06-D3(BJ)'s exact exchange is on VASP's coarser grid (PRECFOCK = Fast). "], "states": {"about": "All of these are r²SCAN+rVV10's, unless a key names another method. An atom's number is its place in the cell, and a bonded neighbour is any atom within about 1.3 times the sum of the covalent radii, which at a saddle can be a mere contact. Energies count from the surface before the step, with any arriving gas far away. An imaginary wavenumber is from DFT's curvature along a direction that the optimiser's model gave, so its size is roughly a lower limit. Stiff vibrations are the harmonic ones above 1300 cm⁻¹, of the atoms around the reacting bonds alone. A slab's gap and edges are those of the whole thin slab at its k-points, surface states and underside included, so they aren't the material's own. Where a molecule has no bound empty level, its LUMO is a state of its box. The dipole is the whole cell's, and is positive where its positive end is on top. Bader's charges are from VASP's smooth valence density, in basins that critic2 found, and in tests lay up to 0.23 e from those of our DFT code (about 6% of Si's, and 10% of H's). ", "in_order": [{"state": "the surface before the step", "is": "a minimum", "lengths_Å": {"H99–O96": 1.68, "O96–H97": 0.97, "O98–H99": 0.98}, "stiff_vibrations_per_cm": [3447, 3608], "bonded_neighbours_Å": {"O96": "H97 0.97, Si72 1.63", "H97": "O96 0.97", "O98": "H99 0.98, Si74 1.59", "H99": "O98 0.98"}, "bader_charges_e": {"O96": -1.48, "H97": 0.69, "O98": -1.51, "H99": 0.71}, "gap_eV": {"r²SCAN+rVV10": 6.2, "HSE06-D3(BJ)": 7.32}, "band_edges_from_the_vacuum_eV": {"r²SCAN+rVV10": {"highest_filled": -8.14, "lowest_empty": -1.94}, "HSE06-D3(BJ)": {"highest_filled": -9.09, "lowest_empty": -1.78}}, "dipole_e_Å": -0.5}, {"state": "the arriving gas", "is": "a molecule of SiHCl₃", "lengths_Å": {"Si102–H103": 1.47}, "stiff_vibrations_per_cm": [2300], "bonded_neighbours_Å": {"Si102": "H103 1.47, Cl105 2.03, Cl106 2.03, Cl104 2.03", "H103": "Si102 1.47"}, "bader_charges_e": {"Si102": 2.83, "H103": -0.61}, "homo_lumo_gap_eV": {"r²SCAN+rVV10": 7.49, "HSE06-D3(BJ)": 8.24}}, {"state": "the adsorbed complex", "is": "a minimum off the path, the lowest that was found with the gas whole, which may lie at another site", "energy_eV": -0.63, "lengths_Å": {"Si102–H103": 1.46, "Cl104–H101": 2.48, "Cl106–Si75": 3.72}, "stiff_vibrations_per_cm": [2312, 3407, 3581], "bonded_neighbours_Å": {"Si75": "O73 1.61, O80 1.63, O64 1.63, O89 1.64", "H101": "O100 0.96", "Si102": "H103 1.46, Cl105 2.02, Cl106 2.03, Cl104 2.06", "H103": "Si102 1.46", "Cl104": "Si102 2.06", "Cl106": "Si102 2.03"}, "bader_charges_e": {"Si75": 3.24, "H101": 0.66, "Si102": 2.81, "H103": -0.58, "Cl104": -0.74, "Cl106": -0.73, "sum over the atoms from the gas": 0.03}, "gap_eV": {"r²SCAN+rVV10": 6.29, "HSE06-D3(BJ)": 7.39}, "dipole_e_Å": -0.41}, {"state": "the path's start", "is": "a minimum", "energy_eV": -0.29, "lengths_Å": {"H97–H103": 3.55, "Si102–O98": 3.11, "H99–O96": 1.68, "O96–H97": 0.97, "Si102–H103": 1.46, "O98–H99": 0.98}}, {"state": "the saddle", "is": "a saddle", "energy_eV": 0.59, "lengths_Å": {"H97–H103": 1.47, "Si102–O98": 1.74, "H99–O96": 1.08, "O96–H97": 1.0, "Si102–H103": 1.53, "O98–H99": 1.37}, "angles_deg": {"O96–H97–H103": 137, "Si102–H103–H97": 128, "H103–Si102–O98": 89, "H99–O98–Si102": 110, "H97–O96–H99": 96, "O98–H99–O96": 157}, "stiff_vibrations_per_cm": [1503, 1845, 2113, 3157], "bonded_neighbours_Å": {"O96": "H97 1.00, H99 1.08, Si72 1.69", "H97": "O96 1.00", "O98": "Si74 1.64, Si102 1.74", "H99": "O96 1.08", "Si102": "H103 1.53, O98 1.74, Cl105 2.07, Cl106 2.15, Cl104 2.17", "H103": "Si102 1.53"}, "bader_charges_e": {"O96": -1.46, "H97": 0.68, "O98": -1.58, "H99": 0.7, "Si102": 2.92, "H103": -0.66}, "gap_eV": {"r²SCAN+rVV10": 5.1, "HSE06-D3(BJ)": 5.94}, "dipole_e_Å": -0.95}, {"state": "the path's end", "is": "a minimum", "energy_eV": -1.2, "lengths_Å": {"H97–H103": 0.75, "Si102–O98": 1.62, "H99–O96": 0.96, "O96–H97": 2.99, "Si102–H103": 4.7, "O98–H99": 1.84}, "stiff_vibrations_per_cm": [3709, 4355], "bonded_neighbours_Å": {"O96": "H99 0.96, Si72 1.62", "H97": "H103 0.75", "O98": "Si102 1.62, Si74 1.63", "H99": "O96 0.96", "Si102": "O98 1.62, Cl105 2.01, Cl104 2.01, Cl106 2.04", "H103": "H97 0.75"}, "bader_charges_e": {"O96": -1.5, "H97": 0.0, "O98": -1.61, "H99": 0.69, "Si102": 3.0, "H103": 0.0}, "gap_eV": {"r²SCAN+rVV10": 6.21, "HSE06-D3(BJ)": 7.35}, "dipole_e_Å": -0.5}, {"state": "the surface after the step", "is": "a minimum", "lengths_Å": {"Si102–O98": 1.62, "H99–O96": 0.97, "O98–H99": 1.85}, "stiff_vibrations_per_cm": [3708], "bonded_neighbours_Å": {"O96": "H99 0.97, Si72 1.62", "O98": "Si102 1.62, Si74 1.63", "H99": "O96 0.97", "Si102": "O98 1.62, Cl105 2.01, Cl104 2.01, Cl106 2.04"}, "bader_charges_e": {"O96": -1.5, "O98": -1.61, "H99": 0.69, "Si102": 3.0}, "gap_eV": {"r²SCAN+rVV10": 6.19, "HSE06-D3(BJ)": 7.33}, "band_edges_from_the_vacuum_eV": {"r²SCAN+rVV10": {"highest_filled": -8.12, "lowest_empty": -1.93}, "HSE06-D3(BJ)": {"highest_filled": -9.08, "lowest_empty": -1.75}}, "dipole_e_Å": -0.52}, {"state": "the leaving gas", "is": "a molecule of H₂", "lengths_Å": {"H97–H103": 0.74}, "stiff_vibrations_per_cm": [4381], "bonded_neighbours_Å": {"H97": "H103 0.74", "H103": "H97 0.74"}, "bader_charges_e": {"H97": -0.03, "H103": 0.03}, "homo_lumo_gap_eV": {"r²SCAN+rVV10": 10.87, "HSE06-D3(BJ)": 11.46}}]}, "structures": {"about": "Positions in Å of the reacting groups and the atoms that hold them, with the vacuum along +z. The slab is periodic in its plane, so two bonded atoms may be printed a cell apart. The minima and saddles are r²SCAN+rVV10's.", "the path's start": "Si72 8.21 6.64 14.73; Si74 7.42 1.87 14.83; O96 8.15 5.37 15.79; H97 7.74 5.66 16.62; O98 7.47 2.83 16.11; H99 7.69 3.76 15.91; Si102 8.55 2.07 18.93; H103 7.36 2.91 18.82; Cl104 8.30 0.26 18.06; Cl105 9.01 1.81 20.89; Cl106 10.15 3.05 18.07", "the saddle": "Si72 8.18 6.56 14.72; Si74 7.43 1.86 14.79; O96 7.51 5.32 15.65; H97 7.64 5.35 16.64; O98 7.51 2.94 16.02; H99 7.51 4.23 15.58; Si102 7.97 2.89 17.70; H103 7.96 4.42 17.73; Cl104 8.06 0.72 17.72; Cl105 6.52 2.91 19.19; Cl106 10.10 3.03 17.93", "the path's end": "Si72 8.26 6.44 14.70; Si74 7.43 1.78 14.82; O96 8.45 5.08 15.56; H97 8.96 6.87 17.89; O98 7.34 2.71 16.16; H99 7.74 4.42 15.61; Si102 7.74 2.56 17.72; H103 9.64 6.83 18.20; Cl104 7.30 0.70 18.37; Cl105 6.72 3.95 18.75; Cl106 9.73 2.89 17.94"}, "run_times": ["search for the step's paths with the learned potential PET-MAD and D3(BJ) (106 atoms): 6,448 s on 16 vCPUs (AMD EPYC).", "first guesses at the step's saddles with the learned potential PET-MAD and D3(BJ) (106 atoms): 602 s on 16 vCPUs (AMD EPYC).", "searches for saddles and their ends with a learned potential, and not DFT, 3 runs (106 atoms): 64 to 181 s each on one shared H100.", "relaxations with a learned potential, and not DFT, 2 runs (104 to 106 atoms): 37 to 45 s each on one shared H100.", "checks of the proposed structures with the learned potential PET-MAD and D3(BJ), 2 runs (106 atoms): 54 to 180 s each on 8 vCPUs (AMD EPYC).", "search for the lowest product with the learned potential PET-MAD and D3(BJ) (106 atoms): 488 s on 16 vCPUs (Intel Xeon).", "single points of a molecule or a capped cluster in HSE06-D3(BJ), ωB97M-V, r²SCAN+rVV10, in a triple-zeta basis, in PySCF, 7 runs (2 to 17 atoms): 6 to 155 s each on 8 vCPUs (AMD EPYC).", "CCSD(T) of a molecule or a capped cluster in a triple-zeta basis, with MP2 in a quadruple-zeta one, in PySCF, 3 runs (2 to 12 atoms): 5 to 48 s each on 8 vCPUs (AMD EPYC).", "CCSD(T) of a molecule or a capped cluster in a triple-zeta basis, with MP2 in a quadruple-zeta one, in PySCF, 4 runs (15 to 17 atoms): 494 to 990 s each on 16 vCPUs (AMD EPYC)."]}